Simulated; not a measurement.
{"formula": "TaNbRhAu", "space_group": "P4mm", "property": "Mössbauer parameters", "of": {"nucleus": "197Au"}, "method": {"name": "r²SCAN", "program": "dft", "known_error": "Those of linear gold(I) were 11 to 38% too small, and those of square-planar gold(III) up to 1.9 mm/s off, most of all where the measured one is near zero."}, "notes": ["Spin–orbit coupling is left out, which can move the gradients at and beside Ta and Au. In our tests it moved some heavy elements' by next to nothing, and Bi's in Bi₂Se₃ by over half.", "The line was fitted to shifts from −1.47 to +2.45 mm/s, so one outside that range may be further off."], "structure": {"cell": {"a": 3.293, "c": 6.21}, "sites": [["Ta", "1a", 0, 0, 0], ["Nb", "1b", 0.5, 0.5, 0.2874], ["Rh", "1b", 0.5, 0.5, 0.7981], ["Au", "1a", 0, 0, 0.5301]], "relaxed_in": "r²SCAN", "starting_structure": "a calculated one from the Alexandria database"}, "values": {"sites": {"Au": {"isomer_shift_mm_per_s": null, "quadrupole_splitting_mm_per_s": -1.13, "Vzz_1e21_V_per_m2": -10.7, "asymmetry": 0, "Vzz_axis": "along c (towards a neighbouring Ta)"}}}, "ground_state": {"method": "r²SCAN", "program": "dft", "energy_above_hull_meV_per_atom": 51, "magnetic_order": "none"}, "notes_on_the_results": {"notes": ["The parameters are for atoms at rest. Velocities are for the γ ray of 77.3 keV. The splitting has the sign of eQVzz, for the ground level's tabulated quadrupole moment Q of +547 mb (Stone, IAEA, INDC(NDS)-0833, 2021).", "At Au the isomer shift comes out as +4.60 mm/s.", "By Löwdin's projections in the DFT code, Au's d orbitals hold 9.50 electrons, and dxy + dx²−y² − (dxz + dyz)/2 − dz² is +0.04, with z along the axis of Vzz. These counts move charge from anions to cations, so they compare only between sites with like neighbours, and to about 0.03 electron. A positive imbalance makes Vzz more positive, but uneven p orbitals, which aren't counted, often outweigh it.", "The isomer shift is against a source in Pt, from the density at the nucleus by a straight line that is fitted to the measured shifts of 12 sites. It misses those by nearly a fifth of their range, so the shift isn't given as a value."]}, "run_times": {"this_property": ["r²SCAN single point with electric field gradients (4 atoms, 14,976 k-points): 5.4 min on 4 vCPUs (Intel Xeon).", "r²SCAN single point with electric field gradients on a coarser k-mesh as a check (4 atoms, 5,832 k-points): 49 s on 4 vCPUs (Intel Xeon).", "r²SCAN single point (4 atoms, 3,150 k-points): 26 s on 4 vCPUs (AMD EPYC).", "Together these used 27 vCPU-minutes."]}}